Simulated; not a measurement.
{"material": "Nb₃Rh on diamond(001)", "family": "contacts to diamond", "design": {"semiconductor": "diamond", "face": "(001)", "contact": "Nb3Rh", "termination": null}, "name": "Nb₃Rh on diamond(001)", "semiconductor": "diamond", "semiconductor_face": "(001)", "contact": "Nb3Rh", "contact_structure": "relaxed from COD 1538197", "contact_space_group": "Pm-3n", "spin": "none, so any magnetic order is left out", "terminating_element": null, "segregated_element": null, "method": "Periodic cells of alternating semiconductor and contact, each with two interfaces and its own orientation of the contact, which takes the strain. The learned potential PET-MAD chose each cell's endings and arrangement. Our DFT code then relaxed all but the semiconductor's middle in r²SCAN (PAW, 480 eV). A barrier joins r²SCAN's Fermi level to the bulk's HSE06 band edges through the electrostatic potential in that middle, with spin–orbit coupling in the valence edge. It and the interface energy are means of the cell's two interfaces. The interface energy is against the bulk semiconductor and the strained contact, whose strain energy is the learned potential's, at the chemical potentials given, which are in the middle of any range that is left free, and against the pure element for any added atoms. That with no reservoir has each cell at the potentials that favour it least, of those that the two crystals allow. A relaxation has settled once its forces are under 0.12 eV/Å and the next step promises under 0.03 eV, or once they are under 0.35 eV/Å and two steps have gained under 0.03 eV.", "check_against_measurements": {"summary": "This method failed its comparison with measurements on such contacts. Against published hole barriers of 38 contacts on bare or terminated diamond, it was 0.62 eV off (root mean square), and 0.31 eV too high on average. The difference between two contacts or terminations was 0.66 eV off, which ties with the 0.67 eV of predicting none. Compounds and interface energies are unchecked. That comparison came before terminated faces were made to keep their order, and a rerun of most of those cases was no better. The calculated gap is 5.30 eV, against a measured 5.47 (as quoted by Baumann and Nemanich, Journal of Applied Physics 83, 2072, 1998). So these values are this method's, and aren't known to be a real contact's.", "properties": {}}, "notes": ["every interface is clean and at 0 K; the search lets the outer 3 to 4 Å of each crystal mix, which for a reactive metal can take up most or all of the contact, as that may be only 11 Å thick", "the search is short and can miss the lowest arrangement, and the barriers have no image lowering or band bending", "the k-mesh is shifted to leave out the zone's centre, so states at a band's very edge aren't sampled; a negative barrier means that the Fermi level lies in the band, and its size is rough", "VASP supplied the band edges' small steps from the k-mesh to the true extrema, and the spin–orbit shift"], "electron_barrier_eV": 3.78, "hole_barrier_eV": 1.52, "hse06_band_gap_eV": 5.3, "interface_energy_J_per_m2": 3.54, "interface_energy_with_no_reservoir_J_per_m2": 3.71, "values_are": "means over the cells", "cells_without_a_result": 0, "barrier_standard_error_eV": 0.1, "barrier_standard_error_is": "from the 0.14 eV by which such a contact's cells usually scatter", "chemical_potentials_against_the_elements_eV": {"C": 0.0, "Nb": -0.21, "Rh": -0.63}, "cells": [{"contact_face": "(100)", "contact_strains_percent": [-2.2, -2.2], "area_angstrom2": 25.4, "formula": "C80Nb16Rh5", "electron_barrier_eV": 3.71, "hole_barrier_eV": 1.58, "interface_energy_J_per_m2": 3.29, "k_mesh": [6, 6, 1], "largest_force_eV_per_angstrom": 0.289, "relaxation_settled": true, "thickest_mixed_layer_angstrom": 0.0, "contact_atoms": 21, "contact_atoms_over_3.6_angstrom_from_the_semiconductors": 13, "structure_from_the_learned_potential": {"lattice_angstrom": [[5.035, 0.0, 0.0], [0.0, 5.035, 0.0], [-2.522, 1.262, 31.993]], "species": ["Nb", "Rh", "Nb", "Nb", "Nb", "C", "C", "C", "C", "C", "C", "C", "C", "C", "C", "C", "C", "C", "C", "C", "C", "C", "C", "C", "C", "C", "C", "C", "C", "C", "C", "C", "C", "C", "C", "C", "C", "C", "C", "C", "C", "C", "C", "C", "C", "C", "C", "C", "C", "C", "C", "C", "C", "C", "C", "C", "C", "C", "C", "C", "C", "C", "C", "C", "C", "C", "C", "C", "C", "C", "C", "C", "C", "C", "C", "C", "C", "C", "C", "C", "C", "C", "C", "C", "C", "Nb", "Nb", "Nb", "Rh", "Nb", "Rh", "Nb", "Nb", "Nb", "Nb", "Nb", "Rh", "Nb", "Rh", "Nb", "Nb"], "cartesian_positions_angstrom": [[5.034, 1.261, -11.695], [2.521, 1.262, -10.554], [1.259, 3.779, -10.161], [3.775, 3.778, -10.162], [5.038, 1.26, -9.078], [1.257, 2.943, -7.974], [1.255, 4.607, -7.973], [3.78, 4.605, -7.974], [3.774, 2.936, -7.983], [2.52, 4.942, -7.166], [2.516, 2.604, -7.171], [-0.005, 2.613, -7.127], [-0.001, 4.944, -7.122], [2.519, 1.258, -6.341], [5.031, 1.261, -6.282], [2.52, 3.77, -6.16], [0.0, 3.777, -6.139], [1.261, 1.26, -5.389], [3.768, 1.266, -5.388], [3.774, 3.776, -5.294], [1.265, 3.774, -5.301], [1.257, 0.005, -4.45], [3.772, 0.012, -4.452], [3.774, 2.511, -4.443], [1.267, 2.511, -4.449], [2.518, 2.518, -3.561], [2.518, 0.0, -3.561], [0.0, 2.518, -3.561], [0.0, 0.0, -3.561], [2.518, 3.777, -2.67], [2.518, 1.259, -2.67], [0.0, 3.777, -2.67], [0.0, 1.259, -2.67], [3.777, 1.259, -1.78], [3.777, 3.777, -1.78], [1.259, 1.259, -1.78], [1.259, 3.777, -1.78], [3.777, 2.518, -0.89], [3.777, 5.036, -0.89], [1.259, 2.518, -0.89], [1.259, 5.036, -0.89], [0.0, 0.0, 0.0], [0.0, 2.518, 0.0], [2.518, 0.0, 0.0], [2.518, 2.518, 0.0], [0.0, 1.259, 0.89], [0.0, 3.777, 0.89], [2.518, 1.259, 0.89], [2.518, 3.777, 0.89], [1.259, 3.777, 1.78], [1.259, 1.259, 1.78], [3.777, 3.777, 1.78], [3.777, 1.259, 1.78], [1.259, 0.0, 2.67], [1.259, 2.518, 2.67], [3.777, 0.0, 2.67], [3.777, 2.518, 2.67], [2.518, 2.518, 3.561], [2.518, 0.0, 3.561], [5.036, 2.518, 3.561], [5.036, 0.0, 3.561], [-0.003, 1.272, 4.445], [-0.001, 3.762, 4.449], [2.514, 1.273, 4.453], [2.515, 3.762, 4.453], [1.249, 1.276, 5.339], [3.781, 3.761, 5.34], [1.252, 3.767, 5.344], [3.779, 1.269, 5.336], [1.246, 0.004, 6.187], [3.776, 5.036, 6.179], [3.784, 2.514, 6.282], [1.25, 2.518, 6.282], [2.517, 5.037, 7.02], [-0.008, 5.044, 7.048], [2.514, 2.524, 7.167], [-0.002, 2.524, 7.234], [2.515, 1.168, 8.007], [2.518, 3.874, 8.01], [5.029, 1.175, 8.063], [-0.003, 3.879, 8.063], [1.262, 4.211, 8.86], [1.257, 0.837, 8.86], [3.769, 0.834, 8.862], [3.768, 4.211, 8.862], [2.514, 2.524, 9.964], [1.25, 0.005, 11.052], [3.769, 0.005, 11.053], [5.029, 2.525, 11.449], [2.509, 2.523, 12.578], [2.508, 0.006, 13.794], [5.026, 3.789, 13.857], [5.026, 1.263, 13.857], [2.51, 2.522, 15.114], [3.765, 0.006, 16.44], [1.256, 0.005, 16.441], [5.029, 2.525, 16.442], [2.512, 2.524, 17.767], [2.51, 0.007, 19.084], [5.027, 3.789, 19.028], [5.028, 1.261, 19.026]]}, "structure_relaxed_in_r2scan": {"lattice_angstrom": [[5.035, 0.0, 0.0], [0.0, 5.035, 0.0], [-2.516, 1.257, 32.012]], "species": ["Nb", "Rh", "Nb", "Nb", "Nb", "C", "C", "C", "C", "C", "C", "C", "C", "C", "C", "C", "C", "C", "C", "C", "C", "C", "C", "C", "C", "C", "C", "C", "C", "C", "C", "C", "C", "C", "C", "C", "C", "C", "C", "C", "C", "C", "C", "C", "C", "C", "C", "C", "C", "C", "C", "C", "C", "C", "C", "C", "C", "C", "C", "C", "C", "C", "C", "C", "C", "C", "C", "C", "C", "C", "C", "C", "C", "C", "C", "C", "C", "C", "C", "C", "C", "C", "C", "C", "C", "Nb", "Nb", "Nb", "Rh", "Nb", "Rh", "Nb", "Nb", "Nb", "Nb", "Nb", "Rh", "Nb", "Rh", "Nb", "Nb"], "cartesian_positions_angstrom": [[5.033, 1.259, -11.706], [2.515, 1.259, -10.598], [1.271, 3.777, -10.201], [3.759, 3.777, -10.201], [5.032, 1.259, -9.111], [1.241, 2.958, -7.976], [1.251, 4.602, -7.98], [3.789, 4.596, -7.977], [3.778, 2.952, -7.978], [2.52, 4.943, -7.174], [2.509, 2.609, -7.173], [-0.008, 2.621, -7.113], [0.003, 4.93, -7.113], [2.519, 1.258, -6.35], [5.035, 1.258, -6.296], [2.516, 3.777, -6.166], [-0.002, 3.775, -6.126], [1.267, 1.258, -5.398], [3.77, 1.259, -5.396], [3.769, 3.779, -5.299], [1.264, 3.776, -5.299], [1.263, 0.008, -4.452], [3.772, 0.009, -4.452], [3.773, 2.512, -4.453], [1.262, 2.509, -4.453], [2.518, 2.518, -3.561], [2.518, 0.0, -3.561], [0.0, 2.518, -3.561], [0.0, 0.0, -3.561], [2.518, 3.777, -2.67], [2.518, 1.259, -2.67], [0.0, 3.777, -2.67], [0.0, 1.259, -2.67], [3.777, 1.259, -1.78], [3.777, 3.777, -1.78], [1.259, 1.259, -1.78], [1.259, 3.777, -1.78], [3.777, 2.518, -0.89], [3.777, 5.036, -0.89], [1.259, 2.518, -0.89], [1.259, 5.036, -0.89], [0.0, 0.0, 0.0], [0.0, 2.518, 0.0], [2.518, 0.0, 0.0], [2.518, 2.518, 0.0], [0.0, 1.259, 0.89], [0.0, 3.777, 0.89], [2.518, 1.259, 0.89], [2.518, 3.777, 0.89], [1.259, 3.777, 1.78], [1.259, 1.259, 1.78], [3.777, 3.777, 1.78], [3.777, 1.259, 1.78], [1.259, 0.0, 2.67], [1.259, 2.518, 2.67], [3.777, 0.0, 2.67], [3.777, 2.518, 2.67], [2.518, 2.518, 3.561], [2.518, 0.0, 3.561], [5.036, 2.518, 3.561], [5.036, 0.0, 3.561], [0.002, 1.273, 4.451], [0.003, 3.763, 4.446], [2.516, 1.272, 4.453], [2.517, 3.763, 4.456], [1.255, 1.272, 5.348], [3.786, 3.761, 5.338], [1.251, 3.762, 5.345], [3.78, 1.271, 5.341], [1.253, -0.001, 6.189], [3.783, 5.033, 6.178], [3.785, 2.517, 6.286], [1.253, 2.518, 6.296], [2.522, 5.037, 7.015], [-0.004, 5.03, 7.055], [2.523, 2.52, 7.189], [-0.004, 2.518, 7.241], [2.514, 1.157, 8.002], [2.516, 3.882, 8.006], [5.036, 1.165, 8.063], [0.003, 3.865, 8.067], [1.269, 4.21, 8.873], [1.269, 0.817, 8.869], [3.764, 0.816, 8.864], [3.768, 4.209, 8.869], [2.518, 2.515, 10.003], [1.244, -0.002, 11.094], [3.792, -0.002, 11.092], [5.036, 2.516, 11.49], [2.518, 2.515, 12.598], [2.518, -0.002, 13.8], [5.035, 3.779, 13.853], [5.035, 1.253, 13.852], [2.518, 2.516, 15.14], [3.778, -0.002, 16.452], [1.256, -0.002, 16.452], [5.035, 2.516, 16.452], [2.517, 2.516, 17.764], [2.517, -0.002, 19.103], [5.035, 3.78, 19.051], [5.035, 1.253, 19.051]]}}, {"contact_face": "(110)", "contact_strains_percent": [3.8, -2.2], "area_angstrom2": 38.0, "formula": "C134Nb24Rh6", "electron_barrier_eV": 3.84, "hole_barrier_eV": 1.45, "interface_energy_J_per_m2": 3.79, "k_mesh": [6, 4, 1], "largest_force_eV_per_angstrom": 0.279, "relaxation_settled": true, "thickest_mixed_layer_angstrom": 0.3, "contact_atoms": 30, "contact_atoms_over_3.6_angstrom_from_the_semiconductors": 14, "structure_from_the_learned_potential": {"lattice_angstrom": [[5.035, 0.0, 0.0], [0.0, 7.553, 0.0], [-1.269, -3.79, 33.739]], "species": ["Rh", "Rh", "Nb", "Nb", "Nb", "Nb", "C", "Nb", "Nb", "C", "C", "C", "C", "C", "C", "C", "C", "C", "C", "C", "C", "C", "C", "C", "C", "C", "C", "C", "C", "C", "C", "C", "C", "C", "C", "C", "C", "C", "C", "C", "C", "C", "C", "C", "C", "C", "C", "C", "C", "C", "C", "C", "C", "C", "C", "C", "C", "C", "C", "C", "C", "C", "C", "C", "C", "C", "C", "C", "C", "C", "C", "C", "C", "C", "C", "C", "C", "C", "C", "C", "C", "C", "C", "C", "C", "C", "C", "C", "C", "C", "C", "C", "C", "C", "C", "C", "C", "C", "C", "C", "C", "C", "C", "C", "C", "C", "C", "C", "C", "C", "C", "C", "C", "C", "C", "C", "C", "C", "C", "C", "C", "C", "C", "C", "C", "C", "C", "C", "C", "C", "C", "C", "C", "C", "C", "C", "C", "C", "C", "C", "C", "Nb", "Nb", "C", "Nb", "Nb", "Nb", "Nb", "Rh", "Rh", "Nb", "Nb", "Nb", "Nb", "Nb", "Nb", "Rh", "Rh", "Nb", "Nb", "Nb", "Nb", "Nb", "Nb"], "cartesian_positions_angstrom": [[3.805, 5.702, -13.775], [1.247, 1.859, -13.776], [3.8, 2.894, -12.787], [1.249, 4.669, -12.789], [2.526, 7.558, -11.957], [5.045, 7.557, -11.943], [2.522, 3.782, -11.261], [1.159, 2.277, -11.014], [3.889, 5.289, -11.01], [0.005, 3.777, -9.847], [2.523, 3.78, -9.808], [2.52, 0.817, -9.732], [2.529, 6.743, -9.732], [5.021, 0.802, -9.711], [0.026, 6.76, -9.711], [3.798, 3.722, -8.978], [1.248, 3.832, -8.976], [1.275, 6.401, -8.913], [3.771, 1.164, -8.914], [1.261, 1.166, -8.878], [3.786, 6.39, -8.879], [3.782, 2.471, -8.06], [1.256, 5.089, -8.062], [1.263, 2.503, -8.043], [3.773, 5.054, -8.046], [1.264, 7.547, -7.901], [3.776, 0.013, -7.905], [2.519, 2.507, -7.153], [2.519, 5.05, -7.152], [5.032, 5.053, -7.155], [5.039, 2.506, -7.152], [5.037, 7.554, -7.056], [2.521, 0.005, -7.053], [2.515, 3.777, -6.26], [5.032, 3.78, -6.264], [2.516, 6.289, -6.21], [5.038, 1.268, -6.211], [5.033, 6.288, -6.208], [2.515, 1.273, -6.207], [1.255, 3.778, -5.358], [3.774, 3.779, -5.357], [1.258, 6.281, -5.327], [3.775, 6.29, -5.326], [3.777, 1.275, -5.331], [1.257, 1.27, -5.323], [3.776, 2.522, -4.449], [1.258, 5.032, -4.448], [3.777, 5.036, -4.451], [1.258, 2.524, -4.45], [1.258, 7.551, -4.445], [3.777, 7.561, -4.444], [2.518, 0.0, -3.561], [2.518, 2.518, -3.561], [2.518, 5.036, -3.561], [0.0, 0.0, -3.561], [0.0, 2.518, -3.561], [0.0, 5.036, -3.561], [2.518, 1.259, -2.67], [2.518, 3.777, -2.67], [2.518, 6.294, -2.67], [0.0, 1.259, -2.67], [0.0, 3.777, -2.67], [5.036, 6.294, -2.67], [3.777, 6.294, -1.78], [3.777, 1.259, -1.78], [3.777, 3.777, -1.78], [1.259, 6.294, -1.78], [1.259, 1.259, -1.78], [1.259, 3.777, -1.78], [3.777, 7.553, -0.89], [3.777, 2.518, -0.89], [3.777, 5.036, -0.89], [1.259, 7.553, -0.89], [1.259, 2.518, -0.89], [1.259, 5.036, -0.89], [0.0, 5.036, 0.0], [0.0, 0.0, 0.0], [0.0, 2.518, 0.0], [2.518, 5.036, 0.0], [2.518, 0.0, 0.0], [2.518, 2.518, 0.0], [0.0, 6.294, 0.89], [0.0, 1.259, 0.89], [0.0, 3.777, 0.89], [2.518, 6.294, 0.89], [2.518, 1.259, 0.89], [2.518, 3.777, 0.89], [1.259, 3.777, 1.78], [1.259, 6.294, 1.78], [1.259, 1.259, 1.78], [3.777, 3.777, 1.78], [3.777, 6.294, 1.78], [3.777, 1.259, 1.78], [1.259, 5.036, 2.67], [1.259, 7.553, 2.67], [1.259, 2.518, 2.67], [3.777, 5.036, 2.67], [3.777, 7.553, 2.67], [3.777, 2.518, 2.67], [2.518, 2.518, 3.561], [2.518, 5.036, 3.561], [2.518, 0.0, 3.561], [5.036, 2.518, 3.561], [5.036, 5.036, 3.561], [5.036, 0.0, 3.561], [-0.001, 6.282, 4.442], [2.518, 6.283, 4.442], [2.516, 1.272, 4.438], [-0.006, 1.272, 4.442], [-0.001, 3.779, 4.475], [2.516, 3.773, 4.469], [1.259, 6.284, 5.32], [1.257, 1.272, 5.319], [3.777, 6.283, 5.323], [3.77, 1.264, 5.324], [3.773, 3.778, 5.378], [1.26, 3.772, 5.377], [1.256, 0.002, 6.163], [3.772, -0.004, 6.165], [1.253, 2.502, 6.27], [3.777, 5.051, 6.268], [3.772, 2.502, 6.267], [1.26, 5.047, 6.266], [2.512, -0.006, 7.018], [-0.002, -0.001, 7.014], [2.511, 2.503, 7.158], [0.002, 5.052, 7.16], [-0.007, 2.462, 7.181], [2.521, 5.084, 7.179], [-0.014, 6.387, 8.001], [2.516, 1.167, 7.997], [2.502, 6.395, 8.028], [0.011, 1.147, 8.028], [2.523, 3.831, 8.093], [5.017, 3.72, 8.092], [3.746, 6.753, 8.83], [3.793, 0.794, 8.827], [1.262, 0.808, 8.852], [1.249, 6.736, 8.85], [1.251, 3.776, 8.929], [3.769, 3.776, 8.958], [4.924, 5.27, 10.131], [2.643, 2.276, 10.14], [1.24, 3.75, 10.383], [3.767, 7.54, 11.066], [1.252, 0.001, 11.079], [2.524, 4.654, 11.912], [5.017, 2.886, 11.922], [5.007, 5.693, 12.897], [2.537, 1.844, 12.901], [0.004, 0.937, 13.772], [2.501, 6.595, 13.768], [1.255, 3.766, 14.552], [3.771, 3.767, 14.619], [-0.003, 6.613, 15.541], [2.509, 0.92, 15.543], [0.003, 1.878, 16.432], [2.506, 5.656, 16.43], [-0.0, 4.695, 17.322], [2.511, 2.837, 17.323], [1.256, 7.544, 18.314], [3.773, 7.54, 18.25], [0.005, 2.82, 19.096], [2.506, 4.715, 19.097]]}, "structure_relaxed_in_r2scan": {"lattice_angstrom": [[5.035, 0.0, 0.0], [0.0, 7.553, 0.0], [-1.268, -3.79, 33.746]], "species": ["Rh", "Rh", "Nb", "Nb", "Nb", "Nb", "C", "Nb", "Nb", "C", "C", "C", "C", "C", "C", "C", "C", "C", "C", "C", "C", "C", "C", "C", "C", "C", "C", "C", "C", "C", "C", "C", "C", "C", "C", "C", "C", "C", "C", "C", "C", "C", "C", "C", "C", "C", "C", "C", "C", "C", "C", "C", "C", "C", "C", "C", "C", "C", "C", "C", "C", "C", "C", "C", "C", "C", "C", "C", "C", "C", "C", "C", "C", "C", "C", "C", "C", "C", "C", "C", "C", "C", "C", "C", "C", "C", "C", "C", "C", "C", "C", "C", "C", "C", "C", "C", "C", "C", "C", "C", "C", "C", "C", "C", "C", "C", "C", "C", "C", "C", "C", "C", "C", "C", "C", "C", "C", "C", "C", "C", "C", "C", "C", "C", "C", "C", "C", "C", "C", "C", "C", "C", "C", "C", "C", "C", "C", "C", "C", "C", "C", "Nb", "Nb", "C", "Nb", "Nb", "Nb", "Nb", "Rh", "Rh", "Nb", "Nb", "Nb", "Nb", "Nb", "Nb", "Rh", "Rh", "Nb", "Nb", "Nb", "Nb", "Nb", "Nb"], "cartesian_positions_angstrom": [[3.787, 5.705, -13.811], [1.25, 1.847, -13.81], [3.793, 2.858, -12.774], [1.243, 4.696, -12.775], [2.518, 7.553, -11.971], [5.036, 7.553, -11.936], [2.518, 3.776, -11.302], [1.14, 2.257, -10.984], [3.894, 5.297, -10.985], [0.0, 3.777, -9.862], [2.518, 3.777, -9.838], [2.508, 0.819, -9.732], [2.528, 6.735, -9.732], [5.015, 0.788, -9.707], [0.021, 6.765, -9.708], [3.786, 3.724, -8.991], [1.25, 3.832, -8.99], [1.269, 6.393, -8.907], [3.767, 1.157, -8.905], [1.26, 1.155, -8.87], [3.775, 6.398, -8.871], [3.779, 2.471, -8.072], [1.256, 5.083, -8.068], [1.266, 2.504, -8.063], [3.774, 5.05, -8.06], [1.264, 7.541, -7.898], [3.771, 0.01, -7.896], [2.521, 2.506, -7.16], [2.516, 5.042, -7.159], [5.034, 5.042, -7.158], [5.038, 2.501, -7.165], [5.036, 7.559, -7.054], [2.518, 0.002, -7.047], [2.518, 3.774, -6.266], [5.036, 3.769, -6.269], [2.519, 6.282, -6.215], [5.039, 1.271, -6.208], [5.032, 6.286, -6.219], [2.517, 1.271, -6.208], [1.258, 3.778, -5.362], [3.778, 3.78, -5.363], [1.257, 6.279, -5.337], [3.777, 6.28, -5.334], [3.777, 1.273, -5.328], [1.261, 1.27, -5.326], [3.777, 2.526, -4.452], [1.258, 5.032, -4.452], [3.776, 5.033, -4.451], [1.258, 2.524, -4.451], [1.259, 7.548, -4.448], [3.777, 7.55, -4.449], [2.518, 0.0, -3.561], [2.518, 2.518, -3.561], [2.518, 5.036, -3.561], [0.0, 0.0, -3.561], [0.0, 2.518, -3.561], [0.0, 5.036, -3.561], [2.518, 1.259, -2.67], [2.518, 3.777, -2.67], [2.518, 6.294, -2.67], [0.0, 1.259, -2.67], [0.0, 3.777, -2.67], [5.036, 6.294, -2.67], [3.777, 6.294, -1.78], [3.777, 1.259, -1.78], [3.777, 3.777, -1.78], [1.259, 6.294, -1.78], [1.259, 1.259, -1.78], [1.259, 3.777, -1.78], [3.777, 7.553, -0.89], [3.777, 2.518, -0.89], [3.777, 5.036, -0.89], [1.259, 7.553, -0.89], [1.259, 2.518, -0.89], [1.259, 5.036, -0.89], [0.0, 5.036, 0.0], [0.0, 0.0, 0.0], [0.0, 2.518, 0.0], [2.518, 5.036, 0.0], [2.518, 0.0, 0.0], [2.518, 2.518, 0.0], [0.0, 6.294, 0.89], [0.0, 1.259, 0.89], [0.0, 3.777, 0.89], [2.518, 6.294, 0.89], [2.518, 1.259, 0.89], [2.518, 3.777, 0.89], [1.259, 3.777, 1.78], [1.259, 6.294, 1.78], [1.259, 1.259, 1.78], [3.777, 3.777, 1.78], [3.777, 6.294, 1.78], [3.777, 1.259, 1.78], [1.259, 5.036, 2.67], [1.259, 7.553, 2.67], [1.259, 2.518, 2.67], [3.777, 5.036, 2.67], [3.777, 7.553, 2.67], [3.777, 2.518, 2.67], [2.518, 2.518, 3.561], [2.518, 5.036, 3.561], [2.518, 0.0, 3.561], [5.036, 2.518, 3.561], [5.036, 5.036, 3.561], [5.036, 0.0, 3.561], [-0.0, 6.283, 4.44], [2.52, 6.281, 4.441], [2.517, 1.27, 4.44], [-0.0, 1.272, 4.442], [-0.0, 3.777, 4.473], [2.517, 3.776, 4.472], [1.259, 6.282, 5.319], [1.26, 1.27, 5.323], [3.78, 6.285, 5.324], [3.773, 1.272, 5.324], [3.776, 3.774, 5.378], [1.259, 3.779, 5.377], [1.261, -0.002, 6.158], [3.778, 0.002, 6.164], [1.253, 2.508, 6.269], [3.777, 5.046, 6.269], [3.774, 2.505, 6.275], [1.262, 5.048, 6.27], [2.514, -0.008, 7.008], [0.007, 0.01, 7.008], [2.51, 2.505, 7.172], [0.003, 5.048, 7.169], [-0.003, 2.469, 7.183], [2.521, 5.081, 7.179], [0.002, 6.396, 7.978], [2.519, 1.158, 7.983], [2.51, 6.395, 8.014], [0.012, 1.156, 8.02], [2.526, 3.832, 8.101], [5.025, 3.724, 8.101], [3.759, 6.762, 8.817], [3.798, 0.785, 8.819], [1.274, 0.818, 8.845], [1.252, 6.734, 8.84], [1.258, 3.785, 8.948], [3.773, 3.768, 8.972], [4.939, 5.287, 10.078], [2.663, 2.251, 10.117], [1.251, 3.737, 10.41], [3.776, 7.533, 11.046], [1.258, -0.012, 11.08], [2.532, 4.686, 11.887], [5.02, 2.848, 11.887], [5.019, 5.69, 12.918], [2.523, 1.831, 12.928], [0.007, 0.937, 13.766], [2.495, 6.586, 13.759], [1.254, 3.763, 14.557], [3.77, 3.764, 14.6], [-0.004, 6.627, 15.545], [2.507, 0.897, 15.547], [-0.013, 1.874, 16.429], [2.515, 5.651, 16.429], [-0.005, 4.674, 17.312], [2.506, 2.85, 17.312], [1.251, 7.539, 18.3], [3.768, 7.538, 18.259], [0.006, 2.81, 19.095], [2.494, 4.715, 19.095]]}}], "notes_on_the_results": {"notes": ["the search could add or remove atoms at the chemical potentials given, as if from a reservoir, and the interface energy includes what that gained; had the two crystals been their only source, with pure elements left over, the same cells would give 3.71 J/m², or less if those elements reacted in turn"]}, "run_times": ["structure search with the learned potential PET-MAD, 2 runs (101 to 164 atoms): 737 to 1,363 s each on 16 vCPUs (AMD EPYC).", "r²SCAN relaxation in our DFT code, 2 runs (101 to 164 atoms): 271 to 440 s each on 16 vCPUs (AMD EPYC).", "r²SCAN single point in our DFT code (101 atoms): 192 s on 16 vCPUs (AMD EPYC).", "r²SCAN single point in our DFT code (164 atoms): 89 s on 16 vCPUs (AMD EPYC)."]}